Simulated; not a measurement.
{"formula": "Nb3CoAl3Si2", "space_group": "P-62m", "property": "optical response and colour of a metal", "method": {"name": "r²SCAN", "program": "dft", "known_error": "In our tests on 21 metals, its reflectance near 633 nm missed the measured one by 4 percentage points in the median, but by 19 to 28 in copper, TiN and AuAl₂, and in an earlier test by 38 in VN."}, "notes": ["The spectrum is that of independent particles, without local fields or spin–orbit coupling. The free electrons' damping isn't calculated, but taken as 0.1 eV. The transitions between bands are smeared by 0.1 eV, and their lifetimes, which would smooth peaks and dips, are left out.", "A reflectance is a flat surface's at normal incidence, and the colour is that of its mirror reflection in daylight. They and ε are means over polarisations. The film is free-standing and has that mean ε, and the sunlight is AM1.5G. The sphere is far smaller than the wavelength, and a value for a range is a mean over photon energy. The dip is the lowest clear local minimum from 390 to 750 nm, and its place is only rough.", "The lowest plasmon is taken as the first energy at which ε₁ rises through zero with an ε₂ under 2, or under 5 if that zero is sharp. The strongest peak of energy loss can lie far higher. Over 8 eV ε₁ often grazes zero, so the plasmon can be many eV wide, and another zero could have counted. Its energy hasn't been tested against measurement.", "The remaining notes are on the crystal's structure and ground state.", "r²SCAN puts the magnetic metals Cr, Fe and Co too low in energy beside many of their compounds, so one that has been made can seem unstable, most of all where that element is among its competing phases."], "values": {"unscreened_plasma_energy_of_free_electrons_eV": 2.67, "least_unscreened_plasma_energy_over_polarisations_eV": 2.36, "polarisation_of_plasmon_and_onset": "along c", "lowest_plasmon_eV": 19.24, "interband_onset_eV": null, "reflectance_percent": {"450 nm": 45, "550 nm": 57, "633 nm": 65, "650 nm": 64}, "permittivity_at_633_nm": {"ε1": -5.8, "ε2": 33}, "dip_in_reflectance": {"wavelength_nm": 740, "reflectance_percent": 56}, "interband_ε2": {"0.5 eV": 38, "0.75 eV": 39, "1 eV": 38, "1.25 eV": 39, "1.5 eV": 36, "2 eV": 29, "3 eV": 16, "5 eV": 13}, "plasmonic_quality_−ε1/ε2_at_633_nm": 0.18, "colour_CIELAB": {"L*": 80, "a*": 2, "b*": 11, "C*": 11}, "sunlight_absorbed_by_an_opaque_piece_percent": 43, "daylight_through_a_10_nm_film_percent": 21, "width_of_hyperbolic_range_eV": 0.0, "absorption_of_a_small_sphere_in_water_um2_per_um3": {"400 to 700 nm": 13, "700 to 1350 nm": 3.5}, "mean_interband_ε2_from_800_to_2500_nm": 39}, "structure": {"cell": {"a": 6.557, "c": 3.531}, "sites": [["Nb", "3f", 0.4059, 0, 0], ["Co", "1a", 0, 0, 0], ["Al", "3g", 0.7555, 0, 0.5], ["Si", "2d", "1/3", "2/3", 0.5]], "relaxed_in": "r²SCAN", "starting_structure": "a calculated one from the Alexandria database"}, "ground_state": {"method": "r²SCAN", "program": "dft", "energy_above_hull_meV_per_atom": 82, "magnetic_order": "none"}, "notes_on_the_results": {"notes": ["The free electrons' plasma energy is 2.67 eV (2.4 across c and 3.2 along c). The plasmon is given for light polarised along c, where the crystal conducts best. That polarisation's ε₁ first rises through zero at 0.45 eV, but with an ε₂ of 44 that is too damped to count as a plasmon. The lowest zero that is sharp, or has little loss, is the plasmon at 19.24 eV.", "Up to 8 eV, the mean ε₂ of the transitions between bands has a local peak of 16 at 4.5 eV. For light polarised along c, the ε₂ of the transitions between bands is already over 1 at 0.3 eV, the lowest energy that is looked at, so no onset is given. A clear window, in which it stays under 1 just above the plasmon, is looked for only where the plasmon lies under 5 eV.", "At 633 nm, by axis, ε is −10 + 33i across c and 3.4 + 32i along c. Depending on the polarisation, it reflects 67% across c and 60% along c, a contrast of 8 points by the unrounded values.", "Between 0.5 and 5 eV, a small sphere of it in water absorbs with its most prominent peak at 4.08 eV, where its cross-section for each volume is 29 μm² per μm³ and ε is 0.94 + 13i for the polarisation that absorbs most. By 5 eV that cross-section has risen further, to 38. The sphere's plasmon needs ε₁ near −3.5 and a small ε₂.", "From 2.14 eV to 2.78 eV, ε₁ is negative for one polarisation and positive for another, and that is the widest of several such stretches. But to count as hyperbolic it has to be larger in size than ε₂ in both, and no such range is 0.05 eV wide. Within that stretch it comes nearest at 2.49 eV, where ε is −3.4 + 17i across c and 2.7 + 13i along c."]}, "run_times": {"this_property": ["r²SCAN single point with independent-particle optics (9 atoms, 588 k-points, 98 bands, k·p interpolation between the k-points): 1.9 min on 4 vCPUs (Intel Xeon)."]}}